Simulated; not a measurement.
{"series": "Core levels after adsorption of compounds of Al on bare MgO(100)", "what_changes": "the ligands", "about": "These values are gathered from the members' own records, and the series may have further members that aren't given here. A pair of members is compared in the methods that have both. The methods disagree on it if two put it in opposite orders, each by more than any stated margin, and it's otherwise too close to tell if one is within that margin. Signs are counted likewise. A percentage is null where the mean size is within the margin. Agreement between methods doesn't show that they're right.", "quantities": [{"quantity": "Al 2p3/2 binding energy from the clean face's vacuum level, in eV", "methods_and_checks": ["Plane-wave PAW DFT in VASP 6.6.1, as the difference of total energies with and without a core hole, corrected on a surface for the hole's periodic images. Each functional takes the same structure, which r²SCAN+rVV10 in our DFT code relaxed, mostly from a learned potential's proposal. Each element's binding energies are tied to one measured line, so the functionals' agreement on their size shows little, and it's their changes between members that test them. The runs have a frozen core, and on our test molecules r²SCAN's 2p shifts of Al, Si, P and S were on average 6 to 7% larger than all-electron PySCF's, by up to 0.6 eV, and some metals' were off by as large a share or more. A small shift whose initial- and final-state parts nearly cancel can be off by a larger one. A member with unlike atoms of an element gives the sort that its note names. Unless the quantity names an element, that atom can be of another element from one member to the next, as the one that binds comes first. Outside metals each face has its own zero, its vacuum level, so a change of binding energy between faces includes that of their potentials, and spectra wouldn't show it as it stands. Members can differ in their site and coverage, and their own records have the known errors."], "members": [{"member": "AlCl3", "note": "2p3/2 of Al in AlCl3, bonded to 3 Cl, and to O of the surface; its sort is unchecked against measurements", "r²SCAN": 79.32, "HSE06": 79.22, "PBEsol": 79.09}, {"member": "AlMe2Cl", "note": "2p3/2 of Al in AlMe2Cl, bonded to 2 C and Cl, and to O of the surface; its sort is unchecked against measurements", "r²SCAN": 77.61, "HSE06": 77.5, "PBEsol": 77.5}, {"member": "AlMe3", "note": "2p3/2 of Al in AlMe3, bonded to 3 C, and to O of the surface; its sort is unchecked against measurements", "r²SCAN": 76.88, "HSE06": 76.75, "PBEsol": 76.81}, {"member": "AlMe2(OiPr)", "note": "2p3/2 of Al in AlMe2(OiPr), bonded to O and 2 C, and to O of the surface; its sort is unchecked against measurements", "r²SCAN": 77.28, "HSE06": 77.16, "PBEsol": 77.19}, {"member": "AlEt3", "note": "2p3/2 of Al in AlEt3, bonded to 3 C, and to O of the surface; its sort is unchecked against measurements", "r²SCAN": 76.61, "HSE06": 76.5, "PBEsol": 76.54}], "agreement": {"margin": 0.1, "all methods": {"on_each_member's_sign": {"agree": 5, "disagree": 0}, "on_each_pair's_order": {"agree": 10, "disagree": 0}}, "HSE06 against r²SCAN": {"on_each_member's_sign": {"agree": 5, "disagree": 0}, "on_each_pair's_order": {"agree": 10, "disagree": 0}, "mean_difference": -0.114, "mean_absolute_difference_as_percent_of_the_mean_size": 0.1, "mean_absolute_difference_in_changes_between_members_as_percent_of_their_mean_size": 1.1}, "PBEsol against r²SCAN": {"on_each_member's_sign": {"agree": 5, "disagree": 0}, "on_each_pair's_order": {"agree": 10, "disagree": 0}, "mean_difference": -0.114, "mean_absolute_difference_as_percent_of_the_mean_size": 0.1, "mean_absolute_difference_in_changes_between_members_as_percent_of_their_mean_size": 5.9}}}, {"quantity": "shift of the named atom's line from the free molecule's, in eV", "methods_and_checks": ["Plane-wave PAW DFT in VASP 6.6.1, as the difference of total energies with and without a core hole, corrected on a surface for the hole's periodic images. Each functional takes the same structure, which r²SCAN+rVV10 in our DFT code relaxed, mostly from a learned potential's proposal. Each element's binding energies are tied to one measured line, so the functionals' agreement on their size shows little, and it's their changes between members that test them. The runs have a frozen core, and on our test molecules r²SCAN's 2p shifts of Al, Si, P and S were on average 6 to 7% larger than all-electron PySCF's, by up to 0.6 eV, and some metals' were off by as large a share or more. A small shift whose initial- and final-state parts nearly cancel can be off by a larger one. A member with unlike atoms of an element gives the sort that its note names. Unless the quantity names an element, that atom can be of another element from one member to the next, as the one that binds comes first. Outside metals each face has its own zero, its vacuum level, so a change of binding energy between faces includes that of their potentials, and spectra wouldn't show it as it stands. Members can differ in their site and coverage, and their own records have the known errors."], "members": [{"member": "AlCl3", "note": "2p3/2 of Al in AlCl3, bonded to 3 Cl, and to O of the surface; counted from free AlCl3's Al bonded to 3 Cl; its sort is unchecked against measurements", "r²SCAN": -3.32, "HSE06": -3.42, "PBEsol": -3.31}, {"member": "AlMe2Cl", "note": "2p3/2 of Al in AlMe2Cl, bonded to 2 C and Cl, and to O of the surface; counted from free AlMe2Cl's Al bonded to 2 C and Cl; its sort is unchecked against measurements", "r²SCAN": -2.84, "HSE06": -2.94, "PBEsol": -2.86}, {"member": "AlMe3", "note": "2p3/2 of Al in AlMe3, bonded to 3 C, and to O of the surface; counted from free AlMe3's Al bonded to 3 C; its sort is unchecked against measurements", "r²SCAN": -2.46, "HSE06": -2.55, "PBEsol": -2.51}, {"member": "AlMe2(OiPr)", "note": "2p3/2 of Al in AlMe2(OiPr), bonded to O and 2 C, and to O of the surface; counted from free AlMe2(OiPr)'s Al bonded to O and 2 C; its sort is unchecked against measurements", "r²SCAN": -2.16, "HSE06": -2.27, "PBEsol": -2.18}, {"member": "AlEt3", "note": "2p3/2 of Al in AlEt3, bonded to 3 C, and to O of the surface; counted from free AlEt3's Al bonded to 3 C; its sort is unchecked against measurements", "r²SCAN": -2.3, "HSE06": -2.38, "PBEsol": -2.34}], "agreement": {"margin": 0.1, "all methods": {"on_each_member's_sign": {"agree": 5, "disagree": 0}, "on_each_pair's_order": {"agree": 10, "disagree": 0}}, "HSE06 against r²SCAN": {"on_each_member's_sign": {"agree": 5, "disagree": 0}, "on_each_pair's_order": {"agree": 10, "disagree": 0}, "mean_difference": -0.096, "mean_absolute_difference_as_percent_of_the_mean_size": 3.7, "mean_absolute_difference_in_changes_between_members_as_percent_of_their_mean_size": 2.4}, "PBEsol against r²SCAN": {"on_each_member's_sign": {"agree": 5, "disagree": 0}, "on_each_pair's_order": {"agree": 10, "disagree": 0}, "mean_difference": -0.024, "mean_absolute_difference_as_percent_of_the_mean_size": 1.1, "mean_absolute_difference_in_changes_between_members_as_percent_of_their_mean_size": 4.9}}}, {"quantity": "Cl 2p3/2 binding energy from the clean face's vacuum level, in eV", "methods_and_checks": ["Plane-wave PAW DFT in VASP 6.6.1, as the difference of total energies with and without a core hole, corrected on a surface for the hole's periodic images. Each functional takes the same structure, which r²SCAN+rVV10 in our DFT code relaxed, mostly from a learned potential's proposal. Each element's binding energies are tied to one measured line, so the functionals' agreement on their size shows little, and it's their changes between members that test them. The runs have a frozen core, and on our test molecules r²SCAN's 2p shifts of Al, Si, P and S were on average 6 to 7% larger than all-electron PySCF's, by up to 0.6 eV, and some metals' were off by as large a share or more. A small shift whose initial- and final-state parts nearly cancel can be off by a larger one. A member with unlike atoms of an element gives the sort that its note names. Unless the quantity names an element, that atom can be of another element from one member to the next, as the one that binds comes first. Outside metals each face has its own zero, its vacuum level, so a change of binding energy between faces includes that of their potentials, and spectra wouldn't show it as it stands. Members can differ in their site and coverage, and their own records have the known errors."], "members": [{"member": "AlCl3", "note": "2p3/2 of Cl in AlCl3, bonded to Al, and to Mg of the surface; its sort is unchecked against measurements", "r²SCAN": 203.86, "HSE06": 203.79, "PBEsol": 203.86}, {"member": "AlMe2Cl", "note": "2p3/2 of Cl in AlMe2Cl, bonded to Al, and to Mg of the surface; its sort is unchecked against measurements", "r²SCAN": 203.35, "HSE06": 203.27, "PBEsol": 203.36}], "agreement": {"margin": 0.1, "all methods": {"on_each_member's_sign": {"agree": 2, "disagree": 0}, "on_each_pair's_order": {"agree": 1, "disagree": 0}}, "HSE06 against r²SCAN": {"on_each_member's_sign": {"agree": 2, "disagree": 0}, "on_each_pair's_order": {"agree": 1, "disagree": 0}, "mean_difference": -0.075, "mean_absolute_difference_as_percent_of_the_mean_size": 0.0, "mean_absolute_difference_in_changes_between_members_as_percent_of_their_mean_size": 2.0}, "PBEsol against r²SCAN": {"on_each_member's_sign": {"agree": 2, "disagree": 0}, "on_each_pair's_order": {"agree": 1, "disagree": 0}, "mean_difference": 0.005, "mean_absolute_difference_as_percent_of_the_mean_size": 0.0, "mean_absolute_difference_in_changes_between_members_as_percent_of_their_mean_size": 2.0}}}, {"quantity": "shift from the substrate's own line, of a surface atom that the species has changed, in eV", "methods_and_checks": ["Plane-wave PAW DFT in VASP 6.6.1, as the difference of total energies with and without a core hole, corrected on a surface for the hole's periodic images. Each functional takes the same structure, which r²SCAN+rVV10 in our DFT code relaxed, mostly from a learned potential's proposal. Each element's binding energies are tied to one measured line, so the functionals' agreement on their size shows little, and it's their changes between members that test them. The runs have a frozen core, and on our test molecules r²SCAN's 2p shifts of Al, Si, P and S were on average 6 to 7% larger than all-electron PySCF's, by up to 0.6 eV, and some metals' were off by as large a share or more. A small shift whose initial- and final-state parts nearly cancel can be off by a larger one. A member with unlike atoms of an element gives the sort that its note names. Unless the quantity names an element, that atom can be of another element from one member to the next, as the one that binds comes first. Outside metals each face has its own zero, its vacuum level, so a change of binding energy between faces includes that of their potentials, and spectra wouldn't show it as it stands. Members can differ in their site and coverage, and their own records have the known errors."], "members": [{"member": "AlCl3", "note": "2p3/2 of surface Mg bonded to 5 O, and to Cl of the species; its sort is unchecked against measurements", "r²SCAN": 0.78, "HSE06": 0.82, "PBEsol": 0.75}, {"member": "AlMe2Cl", "note": "2p3/2 of surface Mg bonded to 5 O, and to Cl of the species; its sort is unchecked against measurements", "r²SCAN": 0.64, "HSE06": 0.67, "PBEsol": 0.61}, {"member": "AlMe3", "note": "2p3/2 of surface Mg bonded to 5 O, and to C of the species; its sort is unchecked against measurements", "r²SCAN": 0.68, "HSE06": 0.71, "PBEsol": 0.65}, {"member": "AlMe2(OiPr)", "note": "2p3/2 of surface Mg bonded to 5 O, and to O of the species; its sort is unchecked against measurements", "r²SCAN": 0.38, "HSE06": 0.42, "PBEsol": 0.38}, {"member": "AlEt3", "note": "1s of surface O bonded to 5 Mg, and to Al of the species; its sort is unchecked against measurements", "r²SCAN": 0.83, "HSE06": 0.84, "PBEsol": 0.74}], "agreement": {"margin": 0.1, "all methods": {"on_each_member's_sign": {"agree": 5, "disagree": 0}, "on_each_pair's_order": {"agree": 6, "disagree": 0, "too_close_to_tell": 4}}, "HSE06 against r²SCAN": {"on_each_member's_sign": {"agree": 5, "disagree": 0}, "on_each_pair's_order": {"agree": 7, "disagree": 0, "too_close_to_tell": 3}, "mean_difference": 0.03, "mean_absolute_difference_as_percent_of_the_mean_size": 4.5, "mean_absolute_difference_in_changes_between_members_as_percent_of_their_mean_size": 6.7}, "PBEsol against r²SCAN": {"on_each_member's_sign": {"agree": 5, "disagree": 0}, "on_each_pair's_order": {"agree": 6, "disagree": 0, "too_close_to_tell": 4}, "mean_difference": -0.036, "mean_absolute_difference_as_percent_of_the_mean_size": 5.4, "mean_absolute_difference_in_changes_between_members_as_percent_of_their_mean_size": 17.3}}}, {"quantity": "C 1s binding energy from the clean face's vacuum level, in eV", "methods_and_checks": ["Plane-wave PAW DFT in VASP 6.6.1, as the difference of total energies with and without a core hole, corrected on a surface for the hole's periodic images. Each functional takes the same structure, which r²SCAN+rVV10 in our DFT code relaxed, mostly from a learned potential's proposal. Each element's binding energies are tied to one measured line, so the functionals' agreement on their size shows little, and it's their changes between members that test them. The runs have a frozen core, and on our test molecules r²SCAN's 2p shifts of Al, Si, P and S were on average 6 to 7% larger than all-electron PySCF's, by up to 0.6 eV, and some metals' were off by as large a share or more. A small shift whose initial- and final-state parts nearly cancel can be off by a larger one. A member with unlike atoms of an element gives the sort that its note names. Unless the quantity names an element, that atom can be of another element from one member to the next, as the one that binds comes first. Outside metals each face has its own zero, its vacuum level, so a change of binding energy between faces includes that of their potentials, and spectra wouldn't show it as it stands. Members can differ in their site and coverage, and their own records have the known errors."], "members": [{"member": "AlMe2Cl", "note": "1s of C in AlMe2Cl, bonded to 3 H and Al; its sort is unchecked against measurements", "r²SCAN": 287.88, "HSE06": 287.87, "PBEsol": 287.95}, {"member": "AlMe3", "note": "1s of C in AlMe3, bonded to 3 H and Al, and to Mg of the surface; its sort is unchecked against measurements", "r²SCAN": 287.76, "HSE06": 287.74, "PBEsol": 287.85}, {"member": "AlMe2(OiPr)", "note": "1s of C in AlMe2(OiPr), bonded to 3 H and Al; its sort is unchecked against measurements", "r²SCAN": 287.97, "HSE06": 287.96, "PBEsol": 288.04}, {"member": "AlEt3", "note": "1s of C in AlEt3, bonded to 2 H, C and Al; its sort is unchecked against measurements", "r²SCAN": 287.69, "HSE06": 287.69, "PBEsol": 287.81}], "agreement": {"margin": 0.1, "all methods": {"on_each_member's_sign": {"agree": 4, "disagree": 0}, "on_each_pair's_order": {"agree": 3, "disagree": 0, "too_close_to_tell": 3}}, "HSE06 against r²SCAN": {"on_each_member's_sign": {"agree": 4, "disagree": 0}, "on_each_pair's_order": {"agree": 4, "disagree": 0, "too_close_to_tell": 2}, "mean_difference": -0.01, "mean_absolute_difference_as_percent_of_the_mean_size": 0.0, "mean_absolute_difference_in_changes_between_members_as_percent_of_their_mean_size": 6.2}, "PBEsol against r²SCAN": {"on_each_member's_sign": {"agree": 4, "disagree": 0}, "on_each_pair's_order": {"agree": 3, "disagree": 0, "too_close_to_tell": 3}, "mean_difference": 0.0875, "mean_absolute_difference_as_percent_of_the_mean_size": 0.0, "mean_absolute_difference_in_changes_between_members_as_percent_of_their_mean_size": 17.7}}}]}